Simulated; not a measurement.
{"formula": "BaScBi2", "space_group": "C2/m", "property": "orbital make-up of the electronic states", "method": {"name": "r²SCAN+rVV10, with Löwdin's projections of the states", "program": "our DFT code", "known_error": "In our tests on 61 crystals, our DFT code and VASP agreed within 0.05 eV on a centre and 1 point on a share nine times in ten, but another choice of orbitals often changes a share by 10 to 60% of itself, and typically moves a centre by 0.1 eV, or by 0.3 for an early metal's d and 0.7 for a metal's p."}, "notes": ["Our DFT code projects the states on free atoms' orbitals, made orthogonal by Löwdin's method, and our own script averages over energy, so counts and shares are approximate.", "A shell's centre is the mean energy of the middle 80% of its filled states, over all its element's atoms, and its marks are the means around their 10% and 90% points. Its count includes its share of the bonds, so a formally empty shell has one too.", "Energies are from the Fermi level, and states are counted down to −17 eV. A shell may have gaps between its marks, so its centre is a mean and needn't be a level. Weight in a distant band can pull a mark far out, and the centre too.", "Densities of states are of both spins, and are converged to about 5%, except beside narrow peaks and in dips. Those at the Fermi level are averaged over about 0.1 eV, so beside a steep edge they take in its tail.", "The rest of the states lies in shells that aren't named, such as most elements' outer s, or in no orbital, as between the atoms. Most metals' empty p shells aren't projected on, so their neighbours' counts and shares take in part of that weight.", "The empty d shell of Ba is projected on for the shares, and not for the counts.", "The d shells of Ba and Sc are wide enough to take in part of the neighbours' states, so their weight in the filled states and at the Fermi level can be too high.", "These states are calculated without spin–orbit coupling, which would split Ba 5p and Bi 6p."], "values": {"filled_shells": {"Ba 5p": {"electrons_per_atom": 6.0, "centre_eV": -13.57, "lower_mark_eV": -13.8, "upper_mark_eV": -13.2}, "Sc 3d": {"electrons_per_atom": 1.7, "centre_eV": -1.42, "lower_mark_eV": null, "upper_mark_eV": -0.5}, "Bi 6s": {"electrons_per_atom": 1.8, "centre_eV": -10.23, "lower_mark_eV": -11.0, "upper_mark_eV": -9.0}, "Bi 6p": {"electrons_per_atom": 4.2, "centre_eV": -1.68, "lower_mark_eV": -3.1, "upper_mark_eV": -0.5}}, "states_at_the_fermi_level_per_eV_per_atom": 0.28, "mean_states_per_eV_per_atom_in_ranges_from_the_fermi_level": {"−1.5 to 0 eV": 0.92, "−0.3 to 0 eV": 0.39, "0 to 0.3 eV": 0.17, "0 to 1.5 eV": 0.49}, "shares_at_the_fermi_level_percent": {"Bi 6p": 65, "Sc 3d": 16, "Ba 5d": 15, "Bi 6s": 1, "the rest": 3}, "states_at_the_fermi_level_per_eV_per_atom_of_its_element": {"Ba 5d": 0.17, "Sc 3d": 0.18, "Bi 6s": 0.008, "Bi 6p": 0.36}}, "structure": {"cell": {"a": 16.99, "b": 5.126, "c": 6.736, "beta": 103.26}, "sites": [["Ba", "4i", 0.1253, 0, 0.0885], ["Sc", "4i", 0.3481, 0, 0.4399], ["Bi", "4i", 0.2272, 0, 0.7029], ["Bi", "4i", 0.4959, 0, 0.2484]], "relaxed_in": "r²SCAN+rVV10", "starting_structure": "a calculated one from the Alexandria database"}, "ground_state": {"method": "r²SCAN+rVV10", "program": "our DFT code", "energy_above_hull_meV_per_atom": 91, "magnetic_order": "none"}, "notes_on_the_results": {"notes": ["Part of Sc 3d lies far down, among the s bands, which pull its lower mark down to −5.3 eV, so that isn't given as a value.", "Within 1.5 eV of the Fermi level the density of states, per eV and atom and averaged over about 0.1 eV, is highest (1.59) at −1.10 eV. It stays above half of that from −1.68 to −0.88 eV, which reaches beyond those 1.5 eV. Within 1.5 eV of the Fermi level it is lowest (0.083) at +0.55 eV."]}, "run_times": {"this_property": ["Our DFT code, r²SCAN+rVV10 single point with density of states, 2 runs (8 atoms, 294 k-points, 1,960-point k-mesh for the density of states): 48 to 53 s each on 16 vCPUs (AMD EPYC).", "Of these, the runs added for the analysis of the shells (methods run: r²SCAN+rVV10) used 14 vCPU-minutes.", "Of these, the runs added for the analysis of the Fermi level (methods run: r²SCAN+rVV10) used 13 vCPU-minutes.", "A calculation may also rest on runs that weren't added for it."]}}